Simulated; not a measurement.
{"formula": "PtAuF6", "space_group": "P-1", "property": "surface energy and band edges", "of": {"face": "(1 0 0)", "termination": "half a plane of AuF2, with F at 0.14 Å beneath it as cut"}, "method": {"name": "r²SCAN on a slab, with HSE06 for the band edges that are marked so", "program": "dft", "known_error": "Magnets with a gap are untested, and on ten faces of other crystals ionisation energies were on average 0.8 eV too low in r²SCAN and 0.4 eV off in HSE06, and up to 1.7 and 1.1 too low."}, "notes": ["The slab was started in the crystal's magnetic order, and no other was tried at the face.", "The band edges are the crystal's own, and leave out the face's states in the gap.", "The moments are sizes, for each element's outermost atoms, however deep those lie. Each is within a sphere whose radius is about 0.4 of its atom's shortest bond, so a change in that bond at the face changes the value by that alone.", "The cut leaves half of one plane on each side, and a face that ends in a whole plane can have very different values.", "The cut breaks 3.9 Au–F (2.12 to 2.14 Å) bonds per nm², besides 5.9 Au–F (2.65 to 2.66 Å) contacts, for the two new faces together.", "The slab's atoms weren't shaken in DFT, so any distortion that orders the orbitals at the face may have been missed. In our tests with a U on six faces whose ions have a choice of orbitals, shaking lowered two surface energies, by 12 and 23%.", "The slab is bare and stoichiometric. A learned potential (PET-OMat) chose its cut and starting positions, from which r²SCAN relaxed it, with its middle held. A reconstruction may have been missed.", "The values leave out spin–orbit coupling.", "The remaining notes are on the crystal's structure and ground state.", "r²SCAN can choose the wrong magnetic order, or give one to a crystal that really has none."], "caution": "Some of these results are doubtful; see the notes after them.", "structure": {"cell": {"a": 5.011, "b": 5.07, "c": 10.28, "alpha": 79.25, "beta": 79.75, "gamma": 61.1}, "sites": [["Pt", "2i", 0.163, 0.3064, 0.2494], ["Au", "1a", 0, 0, 0], ["Au", "1h", 0.5, 0.5, 0.5], ["F", "2i", 0.1183, 0.6509, 0.8711], ["F", "2i", 0.105, 0.9856, 0.358], ["F", "2i", 0.1724, 0.4081, 0.6345], ["F", "2i", 0.2374, 0.6353, 0.1404], ["F", "2i", 0.4581, 0.2441, 0.3679], ["F", "2i", 0.5139, 0.9655, 0.8637]], "relaxed_in": "r²SCAN", "starting_structure": "a guess, made by putting other elements into another crystal's structure, and relaxing or resizing it with learned potentials", "slab": {"atoms": 160, "thickness_A": 21.8, "surface_cell": {"a": 10.28, "b": 10.14, "gamma": 100.8}}}, "values": {"surface_energy_J_per_m2": 0.3, "ionisation_energy_eV": 8.27, "electron_affinity_eV": 7.31, "ionisation_energy_hse06_eV": 9.37, "electron_affinity_hse06_eV": 6.9, "gap_at_face_eV": 0.44, "filled_surface_states_above_valence_top_eV": 0.24, "empty_surface_states_below_conduction_bottom_eV": 0.28, "tensile_surface_stress_averaged_over_directions_N_per_m": -0.2, "outer_atoms_move_out_from_slab_middle_A": {"F": -0.07, "Au": -1.19}, "moment_within_spheres_of_topmost_atoms_μB": {"Au": 0.54}, "their_moment_within_spheres_in_the_crystal_μB": {"Au": 0.56}}, "ground_state": {"method": "r²SCAN", "program": "dft", "energy_above_hull_meV_per_atom": 0, "magnetic_order": "ferromagnetic", "kind_of_order_is_decided_in_this_method": false}, "notes_on_the_results": {"notes": ["Relaxing moves Au atoms by up to 1.2 Å, so the values are of a face that has rearranged, and may no longer end as it was cut.", "The remaining notes are on the crystal's structure and ground state.", "The magnetic order is undecided, since the lowest states are too close to rank with confidence.", "The gap depends on the order: in r²SCAN and on the same k-points, another state, with opposed spins and no net moment, has a gap that is 0.06 eV wider.", "Without a U, the gap in r²SCAN of a compound with moments on an open d shell can be several times too narrow."]}, "run_times": {"this_property": ["The learned potential PET-OMat, first guess at the structure, which DFT may not use (16 atoms): 13 s on 4 vCPUs (Intel Xeon).", "The learned potential PET-OMat, screening and relaxations of candidate slabs, 4 runs: from 2.0 min (at most 96 atoms, 1 face) to 15 min (at most 96 atoms, 15 faces) on 16 vCPUs (AMD EPYC), summing to 25 min.", "r²SCAN relaxation in a fixed cell, 7 runs (spin-polarised, cell with vacuum): from 2.0 min (48 atoms, 10 k-points, 5 steps) to 23 min (160 atoms, 16 k-points, 5 steps) on 16 vCPUs (Intel Xeon), summing to 64 min.", "r²SCAN single point, 11 runs (spin-polarised): from 23 s (16 atoms, 162 k-points) to 12 min (96 atoms, 36 k-points, cell with vacuum) on 16 vCPUs (Intel Xeon), summing to 38 min.", "r²SCAN single point (160 atoms, 36 k-points, spin-polarised, cell with vacuum): 20 min on 32 vCPUs (Intel Xeon).", "HSE06 single point with band energies (16 atoms, 32 k-points, bands at 5 k-points, spin-polarised): 57 s on 16 vCPUs (Intel Xeon).", "r²SCAN single point with band energies (16 atoms, 32 k-points, bands at 1 k-point, spin-polarised): 17 s on 4 vCPUs (Intel Xeon).", "r²SCAN single point with band energies, 3 runs (spin-polarised): from 15 s (16 atoms, 96 k-points, bands at 1 k-point) to 10 min (160 atoms, 9 k-points, bands at 14 k-points, cell with vacuum) on 16 vCPUs (Intel Xeon), summing to 18 min.", "HSE06 single point, 3 runs (spin-polarised, cell with vacuum): from 9.1 min (48 atoms, 8 k-points) to 23 min (96 atoms, 4 k-points) on 16 vCPUs (Intel Xeon), summing to 46 min.", "Together these used 62 vCPU-hours.", "These runs were for 3 cuts of its faces together."]}}